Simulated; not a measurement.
{"formula": "TlCdFe2I8", "space_group": "P1", "property": "relaxed structure and formation energy", "method": {"name": "r²SCAN+U+rVV10 (U = 2.5 eV on Fe)", "program": "our DFT code", "known_error": "On oxides and halides with a U in our tests, it missed measured formation enthalpies by 0.03 eV per atom and volumes by 2% on average. Its competing phases and elements may have used any of our builds. Put on one zero, their energies agreed within 0.13 meV per atom in nine of ten, but about one magnetic run in fifty ended in another state."}, "notes": ["A learned potential took the relaxation's first steps, and DFT finished it. No distortion of lower symmetry was looked for, except any that an order of spins or orbitals brings, so the crystal may be unstable against one.", "The values with spin–orbit coupling rest on a further run, with no atom moved and the spins started along c. All the others leave it out. In our tests on six compounds, our DFT code and VASP differed by 0.01 eV per atom on average in the coupling's effect on the formation energy.", "The hull is built from a list of measured and predicted phases of these elements, in the same method. Most of those were relaxed by a learned potential and then loosely by DFT, which in a few left the potential's cell as it was.", "The energies of the metals with a U, and of O₂, F₂ and Cl₂, each have a shift that is fitted to measured formation enthalpies.", "A label such as Fe1 counts that element's sites, in the structure's order.", "Our list of phases has no other structure of this formula, so none was compared.", "Its gap is called direct or indirect in the zone of the magnetic cell, which is twice as large as the crystal's primitive cell and folds its bands.", "In our tests on five chlorides and bromides, the gap in r²SCAN with a U was up to 1.5 eV too narrow.", "With spin–orbit coupling a gap in r²SCAN+U+rVV10 is usually too narrow, so it needn't be nearer the real one than the gap without.", "r²SCAN+U+rVV10 can choose the wrong magnetic order, or give one to a crystal that really has none.", "With a U, an order of the d orbitals can distort a crystal far more than it really does."], "caution": "Some of these results are doubtful; see the notes after them.", "values": {"formation_energy_eV_per_atom": -0.425, "energy_above_hull_meV_per_atom": 94, "band_gap_eV": 1.15, "gap_is_direct": false, "least_direct_gap_eV": 1.19, "density_g_per_cm3": 5.02, "volume_Å3_per_atom": 39.77, "magnetic_order": "antiferromagnetic", "kind_of_order_is_decided_in_this_method": true, "net_moment_μB_per_formula_unit": 0.0, "formation_energy_with_spin_orbit_eV_per_atom": -0.401, "band_gap_with_spin_orbit_eV": 1.02, "dimensions_of_bonding": 3, "is_polar": true, "nearest_neighbours_Å": {"Fe–I": 2.52, "Cd–I": 2.87, "Tl–I": 3.37}, "neighbours": {"Tl": "6 I at 3.37 to 3.68 Å", "Cd": "6 I at 2.87 to 3.15 Å [CdI₆ octahedron, angles 83 to 97°]", "Fe1": "4 I (1 at 2.60, 1 at 2.64 and 2 at 2.72 Å) [FeI₄ tetrahedron, angles 98 to 131°]", "Fe2": "4 I at 2.52 to 2.60 Å [FeI₄ tetrahedron, angles 106 to 119°]", "I1, I3, I6 and I8": "1 Fe at 2.59 to 2.72 Å, 1 Cd at 2.92 to 3.15 Å (Fe–I–Cd 120 to 124°) and 1 Tl at 3.38 to 3.64 Å", "I2 and I7": "1 Fe at 2.57 to 2.64 Å and 1 Cd at 2.87 to 3.00 Å (Fe–I–Cd 108 to 126°)", "I4 and I5": "1 Fe at 2.52 to 2.60 Å and 1 Tl at 3.37 to 3.68 Å (Fe–I–Tl 118 to 130°)"}, "lowest_mixture_of_other_formulas": [{"formula": "FeI2", "space_group": "C2/m", "share_of_atoms": 0.5, "formation_energy_eV_per_atom": -0.431, "structure_is_from": "the Materials Project"}, {"formula": "CdI2", "space_group": "P6_3mc", "share_of_atoms": 0.219, "formation_energy_eV_per_atom": -0.71, "structure_is_from": "the Materials Project"}, {"formula": "TlI3", "space_group": "Pnma", "share_of_atoms": 0.167, "formation_energy_eV_per_atom": -0.383, "structure_is_from": "the Materials Project"}, {"formula": "Tl4CdI6", "space_group": "P4/mnc", "share_of_atoms": 0.115, "formation_energy_eV_per_atom": -0.736, "structure_is_from": "the Materials Project"}], "energy_above_that_mixture_meV_per_atom": 94}, "structure": {"cell": {"a": 7.124, "b": 7.134, "c": 9.966, "alpha": 85.39, "beta": 85.77, "gamma": 71.17}, "sites": [["Tl", "1a", 0, 0, 0], ["Cd", "1a", 0.018, 0.9818, 0.4721], ["Fe", "1a", 0.3742, 0.3419, 0.2634], ["Fe", "1a", 0.6207, 0.5899, 0.7122], ["I", "1a", 0.2354, 0.7105, 0.7127], ["I", "1a", 0.2557, 0.2297, 0.5048], ["I", "1a", 0.2744, 0.7435, 0.2636], ["I", "1a", 0.3143, 0.2601, 0.0242], ["I", "1a", 0.7176, 0.67, 0.9335], ["I", "1a", 0.7336, 0.2072, 0.7058], ["I", "1a", 0.7509, 0.7287, 0.4922], ["I", "1a", 0.7742, 0.2572, 0.2701]], "relaxed_in": "r²SCAN+U+rVV10 (U = 2.5 eV on Fe)", "before_relaxation": {"source": "a calculated one from the Alexandria database", "space_group": "C2/m", "cell": {"a": 12.079, "b": 8.415, "c": 10.163, "beta": 93.71}, "sites": [["Tl", "2a", 0, 0, 0], ["Cd", "2c", 0, 0, 0.5], ["Fe", "4i", 0.3728, 0, 0.7231], ["I", "4i", 0.2485, 0, 0.5076], ["I", "4i", 0.2854, 0, 0.9434], ["I", "8j", 0.0059, 0.2538, 0.7192]]}}, "notes_on_the_results": {"notes": ["The crystal's relaxation began in space group C2/m with 12 atoms in the primitive cell, and didn't keep that symmetry.", "Through its 6 I, Tl shares edges with 2 Cd, and corners with 6 Fe. Through its 6 I, Cd shares edges with 2 Tl, and corners with 6 Fe. Through its 4 I, each Fe shares corners with 3 Tl and 3 Cd.", "The formation energy is relative to hcp Tl, hcp Cd, Fe's fitted energy and solid I₂.", "Occupations of the d shells' natural orbitals, out of 1 for each spin, with U = 2.5 eV on Fe: Fe2, majority 1.00 × 5 and minority 0.33, 0.32, 0.28, 0.13, 0.11; Fe1, majority 1.00 × 4, 0.99 and minority 0.99, 0.14, 0.09, 0.07, 0.05.", "The electrons with a U may settle in several states, and this is the lowest that a search found in this cell. The orbitals with a U have less symmetry than the starting structure, and the atoms were free to follow.", "Its band edges weren't searched for again with spin–orbit coupling, so its gap with that may be too wide."]}, "run_times": {"relaxation_and_ground_state": ["The learned potential PET-OMat, first guess at the structure, which DFT may not use (12 atoms): 8 s on 4 vCPUs (AMD EPYC).", "Our DFT code, r²SCAN+U+rVV10 single point, 2 runs (12 atoms, 24 k-points, spin-polarised): 2.0 to 2.9 min each on 4 vCPUs (Intel Xeon).", "Our DFT code, r²SCAN+U+rVV10 single point, 26 runs: from 15 s (24 atoms, 12 k-points, spin-polarised, light settings) to 6.6 min (12 atoms, 48 k-points, spin-polarised, light settings) on 16 vCPUs, summing to 66 min.", "Our DFT code, r²SCAN+U+rVV10 search for the lowest filling of the orbitals, 2 runs (12 atoms, spin-polarised, light settings): 6.6 min (8 k-points) and 17 min (9 k-points) on 4 vCPUs (Intel Xeon).", "Our DFT code, r²SCAN+U+rVV10 search for the lowest filling of the orbitals (24 atoms, 4 k-points, spin-polarised, light settings): 3.3 min on 16 vCPUs (AMD EPYC).", "Our DFT code, r²SCAN+U+rVV10 relaxation, 4 runs (spin-polarised): from 2.5 min (12 atoms, 96 k-points, 2 steps) to 12 min (24 atoms, 48 k-points, 5 steps) on 16 vCPUs, summing to 25 min.", "Our DFT code, r²SCAN+U+rVV10 relaxation (12 atoms, 100 k-points, spin-polarised, 2 steps): 14 min on 16 vCPUs (AMD EPYC).", "Our DFT code, r²SCAN+U+rVV10 single point with band energies, 4 runs (24 atoms, spin-polarised): from 58 s (48 k-points, bands at 15 k-points) to 5.0 min (48 k-points, bands at 74 k-points) on 16 vCPUs, summing to 9.2 min.", "Our DFT code, r²SCAN+U+rVV10+SOC single point with band energies (24 atoms, 12 k-points, bands at 12 k-points): 91 s on 16 vCPUs (AMD EPYC).", "Together these used 34 vCPU-hours."]}}